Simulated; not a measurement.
{"formula": "C15H14N2O", "space_group": "P-1", "property": "Bader charges", "method": {"name": "r²SCAN+rVV10, with Bader's analysis of the density", "program": "our DFT code", "known_error": "In our tests on over 100 crystals, our DFT code's and VASP's mean charges of an element differed by 0.01 e in the median, and by about 0.3 e at most, in perchlorates, where our DFT code's match a calculation with all the electrons."}, "notes": ["Sites are numbered by element in the order of the structure's list, and are given only where an element's atoms differ by 0.05 e or more.", "A Bader charge is not an oxidation state: in a salt it's usually smaller, and in an alloy it also counts how the atoms share the space.", "Our own script averages the atoms' charges, and gives any maximum of the density on a bond between two like atoms of a non-metal or metalloid to those atoms.", "The remaining notes are on the crystal's structure and ground state.", "In a crystal of molecules, the gap in r²SCAN+rVV10 was typically 35 to 45% narrower than by G₀W₀ in our tests."], "values": {"mean_charges_e": {"C": 0.15, "H": 0.11, "O": -1.28, "N": -1.26}, "charges_of_unlike_sites_e": {"C1": 0.38, "C2": 0.39, "C3": -0.06, "C4": -0.03, "C5": -0.04, "C6": -0.05, "C7": -0.04, "C8": -0.03, "C9": -0.05, "C10": -0.05, "C11": -0.04, "C12": 1.96, "C13": -0.06, "C14": -0.04, "C15": -0.05, "H1": 0.07, "H2": 0.04, "H3": 0.05, "H4": 0.05, "H5": 0.06, "H6": 0.09, "H7": 0.45, "H8": 0.03, "H9": 0.51, "H10": 0.05, "H11": 0.04, "H12": 0.05, "H13": 0.06, "H14": 0.06}, "mean_basin_volumes_Å3": {"C": 10.1, "H": 6.1, "O": 19.4, "N": 13.5}}, "structure": {"cell": {"a": 6.233, "b": 8.533, "c": 11.063, "alpha": 87.14, "beta": 76.85, "gamma": 83}, "sites": [["C", "2i", 0.0228, 0.4398, 0.2162], ["C", "2i", 0.0216, 0.6439, 0.6521], ["C", "2i", 0.0362, 0.2442, 0.0507], ["C", "2i", 0.0522, 0.8171, 0.652], ["C", "2i", 0.0946, 0.1398, 0.6449], ["C", "2i", 0.1148, 0.911, 0.3345], ["C", "2i", 0.1347, 0.0715, 0.331], ["C", "2i", 0.1468, 0.3384, 0.1099], ["C", "2i", 0.1525, 0.1503, 0.9525], ["C", "2i", 0.2608, 0.8693, 0.6331], ["C", "2i", 0.2818, 0.0301, 0.6294], ["C", "2i", 0.3359, 0.4804, 0.6758], ["C", "2i", 0.3762, 0.3363, 0.0702], ["C", "2i", 0.3811, 0.1485, 0.9135], ["C", "2i", 0.4927, 0.2417, 0.9723], ["H", "2i", 0.0652, 0.0793, 0.9055], ["H", "2i", 0.1172, 0.5388, 0.222], ["H", "2i", 0.1165, 0.3688, 0.3911], ["H", "2i", 0.1115, 0.265, 0.6383], ["H", "2i", 0.1416, 0.755, 0.9173], ["H", "2i", 0.2603, 0.8246, 0.3238], ["H", "2i", 0.2312, 0.4242, 0.8598], ["H", "2i", 0.2973, 0.112, 0.3168], ["H", "2i", 0.3074, 0.5721, 0.503], ["H", "2i", 0.3296, 0.758, 0.06], ["H", "2i", 0.4084, 0.7843, 0.6173], ["H", "2i", 0.4447, 0.0704, 0.6116], ["H", "2i", 0.463, 0.4101, 0.1157], ["H", "2i", 0.4716, 0.0754, 0.8372], ["O", "2i", 0.4734, 0.5884, 0.347], ["N", "2i", 0.2035, 0.503, 0.7921], ["N", "2i", 0.2213, 0.5464, 0.5912]], "relaxed_in": "r²SCAN+rVV10", "starting_structure": "a measured one from the Crystallography Open Database"}, "ground_state": {"method": "r²SCAN+rVV10", "program": "our DFT code", "energy_above_hull_meV_per_atom": 150, "magnetic_order": "none"}, "run_times": {"this_property": ["Our DFT code, r²SCAN+rVV10 single point with Bader charges (64 atoms, 72 k-points): 30 s on 16 vCPUs (AMD EPYC)."]}}